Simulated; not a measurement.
{"material": "amorphous SiO₂/largely crystalline HfO₂ with an oxide layer of 75% Dy and 25% Ca", "family": "dipole layers between amorphous silica and largely crystalline hafnia", "design": {"dopant": "Ca", "codopant": "Dy", "share": 75}, "added_cations_1e14_per_cm2": {"Ca": 1.81, "Dy": 5.44}, "method": "Learned potentials made this structure. NEP89 quenched the two films, and PET-MAD relaxed them, and then, with every mass set to 25 u, melted the middle of the stack at 5000 K, held it at 3200 K for 4.5 ps, cooled it to 1400 K in 9 ps and then to 100 K, and relaxed it. r²SCAN in our DFT code at 500 eV (PAW, Γ point, dipole correction) then relaxed it for up to 12 steps, towards 0.12 eV/Å. Atoms tagged 0 stayed where the potentials put them, and those tagged 2 moved as one body. The undoped stacks' and crystalline oxides' values were calculated beforehand in our DFT code, with the same PAW files. A threshold shift is the vacuum step of a blank, which is the same stack with a layer of HfO₂, less this stack's. The learned potential is poor for open 4f shells, so it melted Y in place of Dy, and only the DFT relaxation tells the two apart. There Dy is trivalent, with its 4f electrons held in the core, so their levels are left out of the gap.", "check_against_measurements": "This method missed its check: for six elements, differences between mean shifts were 0.32 V off, where 0.25 was allowed and predicting no change gives 0.44. That supports a large change's direction, and not its size. The other quantities are unchecked. No measured shift was compared for Ca. Measured with Dy alone, in other stacks: about −0.25 V from a 1 nm cap, of which an unknown share reached the interface (Van Elshocht et al., Journal of Vacuum Science and Technology B 27, 209, 2009).", "limits": "There is no silicon channel, gate metal or fixed charge, and the layer was put at the interface by hand. The potentials have no explicit long-range electrostatics. PET-MAD's energies favour large dipoles more than r²SCAN's do, so it probably exaggerates differences between layers. The slab's free faces can set its gap. The melt's height is fixed by an assumed volume for each oxide, which the added thickness mostly repeats.", "note": "This is one small glass. Its step scatters from glass to glass by 0.6 to 1.2 V, depending on the layer, so only the mean of many is a prediction. A state's shares are as our DFT code divides it among the atoms, and another division would give other shares.", "caution": "Some of these results are doubtful; see the notes after them.", "zero_of_the_shifts": "The blank only adds HfO₂ to HfO₂, which should shift nothing, yet its vacuum step lies 0.26 ± 0.05 V from that of the stack with no layer, for an unknown cause. So the zero of these shifts is unsure by about that much, and those from the blank were mostly more negative than the measured ones.", "threshold_shift_of_all_cells_V": {"mean": -0.595, "standard_error": 0.078, "cells": 128, "mean_from_the_stack_with_no_layer": -0.33}, "r2SCAN": {"vacuum_step_hafnia_less_silica_eV": -0.648, "slab_gap_eV": 4.358, "highest_filled_state_shares": {"Si": 0.0, "O": 0.95, "Hf": 0.03, "Dy": 0.02, "Ca": 0.0}, "lowest_empty_state_shares": {"Si": 0.0, "O": 0.39, "Hf": 0.61, "Dy": 0.0, "Ca": 0.0}, "threshold_shift_V": -0.745, "largest_force_left_eV_per_angstrom": 0.081, "dopants": {"Ca": {"effective_coordination_number": 6.07, "oxygen_bond_angstrom": 2.432, "share_of_its_oxygens_on_Si": 0.42, "share_of_its_oxygens_on_Hf": 0.58}, "Dy": {"effective_coordination_number": 5.18, "oxygen_bond_angstrom": 2.255, "share_of_its_oxygens_on_Si": 0.37, "share_of_its_oxygens_on_Hf": 0.67}}, "Si_O_Si_bridges": 43, "oxygens_on_one_Si": 10, "O_O_bonds": 0}, "structure_from_the_learned_potentials": {"cell_angstrom": [10.5, 10.5, 29.0], "elements": "Si O O O O O O O O O Si Si O Si O O O O O Si O O Si Si Si O O Si O O O O O Si Si Si Si O O O Si O Si O O Si O Si O O O O O O O Si Si O O Si O Si Si O O Si O O O O O Si Hf Hf O Hf Hf O O O Hf O Hf O O O O O O O O O O O Hf Hf O O O O O O O O O O O Hf O O O Hf O Hf Hf O Hf O O Hf O Hf Hf O O Hf O O Hf O O Hf Hf O Hf O O O Hf O Hf O O Hf Dy O O O O Dy O Dy Dy O Ca O Ca O O O O Dy Dy", "tags": "0100100000001111101000011001101000111101010101101010101100100110000111101112121222122222222111221122211212211212121112121222111221112121111212211111111111111111111", "positions_angstrom": [[1.001, 0.464, 6.377], [0.965, 9.331, 10.062], [0.733, 9.462, 5.75], [10.414, 1.648, 6.036], [2.9, 8.699, 11.888], [9.079, 9.995, 8.714], [3.467, 5.588, 7.589], [7.79, 6.24, 5.389], [2.524, 7.428, 5.764], [0.857, 7.606, 7.702], [3.625, 1.691, 6.841], [9.263, 5.832, 5.972], [6.719, 2.341, 15.784], [4.39, 9.367, 11.986], [6.11, 2.131, 12.827], [10.354, 2.471, 12.649], [7.685, 4.107, 12.378], [1.061, 4.887, 7.939], [1.001, 10.473, 12.455], [0.24, 6.236, 8.332], [2.949, 3.075, 7.327], [9.174, 3.035, 8.069], [0.988, 7.881, 6.1], [8.403, 5.23, 11.442], [3.904, 3.323, 10.863], [4.939, 6.402, 5.441], [7.831, 2.153, 6.011], [10.23, 0.994, 12.062], [0.362, 6.407, 9.93], [4.55, 7.909, 7.521], [4.593, 2.004, 10.173], [6.599, 3.22, 8.069], [0.977, 0.293, 7.983], [2.572, 4.368, 8.202], [6.051, 3.761, 16.065], [0.06, 10.435, 9.274], [0.639, 6.373, 11.533], [7.43, 8.989, 10.56], [10.41, 6.859, 5.379], [5.45, 8.092, 12.169], [3.802, 6.824, 6.556], [7.38, 2.522, 10.366], [9.294, 2.764, 6.445], [8.315, 4.772, 9.87], [5.089, 1.95, 6.173], [6.579, 7.701, 11.054], [2.959, 4.074, 9.759], [7.906, 3.385, 9.046], [1.974, 5.727, 12.142], [3.947, 0.714, 8.074], [4.54, 10.218, 13.339], [9.305, 6.053, 7.596], [10.264, 1.066, 10.405], [6.349, 5.993, 7.551], [5.299, 4.153, 11.241], [6.543, 3.119, 11.665], [7.565, 9.588, 9.045], [6.233, 4.165, 5.614], [0.446, 7.882, 12.129], [6.339, 5.727, 5.944], [6.504, 0.295, 8.819], [4.955, 0.638, 9.363], [1.356, 9.134, 11.623], [2.498, 0.951, 5.929], [7.126, 8.416, 8.026], [6.422, 2.822, 6.482], [9.533, 4.225, 5.719], [9.91, 5.399, 12.058], [5.71, 7.104, 9.828], [3.163, 3.076, 12.288], [4.651, 10.004, 10.504], [5.906, 7.376, 8.256], [0.008, 0.222, 18.398], [8.84, 2.869, 19.409], [10.366, 7.003, 19.606], [8.801, 6.981, 23.192], [6.937, 5.588, 18.322], [1.797, 8.235, 21.608], [8.304, 6.939, 17.583], [1.8, 0.26, 21.802], [3.55, 9.647, 22.091], [5.3, 8.235, 21.61], [5.219, 9.324, 15.357], [0.053, 5.831, 23.616], [3.55, 3.024, 23.563], [8.8, 5.508, 21.806], [0.05, 8.271, 23.564], [5.298, 2.985, 21.606], [7.046, 3.023, 23.562], [7.049, 8.274, 23.567], [3.551, 0.584, 23.616], [0.106, 1.628, 19.853], [1.564, 1.435, 17.673], [7.061, 6.965, 19.777], [3.55, 4.396, 22.091], [0.05, 9.646, 22.094], [7.004, 1.863, 19.142], [5.358, 3.886, 17.612], [0.051, 3.023, 23.561], [7.049, 0.584, 23.621], [1.8, 2.986, 21.606], [8.945, 9.58, 17.874], [0.194, 4.107, 19.997], [3.551, 5.833, 23.619], [3.542, 4.063, 19.956], [8.799, 8.235, 21.61], [5.302, 0.26, 21.802], [0.448, 2.359, 16.126], [4.528, 7.504, 15.005], [5.299, 5.51, 21.803], [1.54, 9.347, 17.946], [7.05, 9.646, 22.096], [1.991, 2.472, 14.866], [1.802, 6.98, 23.19], [5.291, 2.899, 19.521], [5.119, 6.561, 18.157], [5.447, 8.244, 19.342], [8.799, 0.259, 21.807], [5.304, 9.317, 17.525], [5.301, 1.731, 23.19], [6.946, 4.259, 19.934], [8.8, 1.732, 23.191], [5.299, 6.981, 23.192], [7.048, 5.834, 23.616], [3.567, 9.077, 19.802], [0.312, 5.456, 18.434], [9.99, 0.798, 15.411], [0.051, 0.584, 23.617], [1.801, 1.733, 23.19], [2.211, 6.489, 18.574], [1.666, 3.966, 17.766], [1.657, 8.123, 19.516], [7.048, 4.397, 22.091], [3.728, 1.619, 19.26], [0.051, 4.397, 22.091], [7.019, 9.446, 19.9], [10.485, 9.438, 20.008], [7.104, 9.821, 15.214], [8.673, 8.2, 19.349], [1.803, 5.511, 21.8], [9.043, 5.877, 15.871], [3.546, 8.274, 23.562], [8.799, 2.985, 21.608], [1.891, 2.776, 19.45], [3.96, 5.968, 13.657], [7.078, 5.033, 16.152], [8.907, 4.503, 18.173], [9.919, 3.902, 15.168], [4.119, 0.455, 15.806], [4.144, 1.936, 14.116], [4.852, 4.074, 15.0], [9.095, 9.445, 14.512], [1.187, 4.007, 13.499], [7.6, 6.616, 11.65], [8.311, 2.259, 14.035], [9.363, 1.868, 17.69], [7.349, 0.581, 17.28], [8.94, 0.289, 12.747], [2.511, 5.356, 14.932], [0.298, 6.153, 16.614], [9.01, 7.294, 14.608], [3.378, 0.042, 17.827], [3.339, 5.421, 17.03]]}, "structure_after_r2SCAN": {"cell_angstrom": [10.5, 10.5, 29.0], "elements": "Si O O O O O O O O O Si Si O Si O O O O O Si O O Si Si Si O O Si O O O O O Si Si Si Si O O O Si O Si O O Si O Si O O O O O O O Si Si O O Si O Si Si O O Si O O O O O Si Hf Hf O Hf Hf O O O Hf O Hf O O O O O O O O O O O Hf Hf O O O O O O O O O O O Hf O O O Hf O Hf Hf O Hf O O Hf O Hf Hf O O Hf O O Hf O O Hf Hf O Hf O O O Hf O Hf O O Hf Dy O O O O Dy O Dy Dy O Ca O Ca O O O O Dy Dy", "tags": "0100100000001111101000011001101000111101010101101010101100100110000111101112121222122222222111221122211212211212121112121222111221112121111212211111111111111111111", "positions_angstrom": [[1.001, 0.464, 6.377], [0.965, 9.262, 10.017], [0.733, 9.462, 5.75], [10.414, 1.648, 6.036], [2.908, 8.552, 11.765], [9.079, 9.995, 8.714], [3.467, 5.588, 7.589], [7.79, 6.24, 5.389], [2.524, 7.428, 5.764], [0.857, 7.606, 7.702], [3.625, 1.691, 6.841], [9.263, 5.832, 5.972], [6.366, 2.252, 15.452], [4.365, 9.274, 11.832], [6.129, 2.034, 12.675], [10.307, 2.343, 12.65], [7.664, 4.084, 12.346], [1.061, 4.887, 7.939], [1.139, 10.441, 12.375], [0.24, 6.236, 8.332], [2.949, 3.075, 7.327], [9.174, 3.035, 8.069], [0.988, 7.881, 6.1], [8.4, 5.204, 11.427], [3.92, 3.284, 10.789], [4.939, 6.402, 5.441], [7.831, 2.153, 6.011], [10.269, 0.854, 12.094], [0.262, 6.44, 9.91], [4.55, 7.909, 7.521], [4.615, 1.957, 10.149], [6.599, 3.22, 8.069], [0.977, 0.293, 7.983], [2.572, 4.368, 8.202], [5.848, 3.746, 15.659], [0.065, 10.395, 9.273], [0.608, 6.37, 11.484], [7.436, 8.986, 10.553], [10.41, 6.859, 5.379], [5.456, 8.056, 12.116], [3.802, 6.824, 6.556], [7.417, 2.491, 10.331], [9.294, 2.764, 6.445], [8.308, 4.768, 9.852], [5.089, 1.95, 6.173], [6.613, 7.681, 11.036], [2.977, 4.069, 9.728], [7.906, 3.385, 9.046], [1.977, 5.7, 11.95], [3.947, 0.714, 8.074], [4.491, 10.218, 13.106], [9.305, 6.053, 7.596], [10.256, 0.982, 10.433], [6.349, 5.993, 7.551], [5.302, 4.122, 11.172], [6.55, 3.097, 11.594], [7.565, 9.588, 9.045], [6.233, 4.165, 5.614], [0.446, 7.851, 12.121], [6.339, 5.727, 5.944], [6.504, 0.295, 8.819], [4.96, 0.602, 9.33], [1.376, 9.066, 11.573], [2.498, 0.951, 5.929], [7.126, 8.416, 8.026], [6.422, 2.822, 6.482], [9.533, 4.225, 5.719], [9.92, 5.345, 12.02], [5.733, 7.076, 9.819], [3.112, 3.024, 12.15], [4.608, 9.897, 10.358], [5.906, 7.376, 8.256], [-0.198, 0.211, 17.774], [8.651, 2.858, 18.913], [10.154, 6.996, 19.142], [8.595, 6.986, 22.692], [6.754, 5.597, 17.879], [1.591, 8.24, 21.108], [8.088, 6.93, 17.116], [1.594, 0.265, 21.302], [3.344, 9.652, 21.592], [5.093, 8.24, 21.11], [5.111, 9.29, 15.035], [-0.153, 5.836, 23.116], [3.343, 3.029, 23.063], [8.594, 5.513, 21.306], [-0.156, 8.276, 23.064], [5.092, 2.99, 21.106], [6.84, 3.028, 23.062], [6.843, 8.278, 23.067], [3.345, 0.589, 23.116], [-0.139, 1.618, 19.313], [1.48, 1.418, 17.375], [6.898, 6.963, 19.337], [3.344, 4.401, 21.591], [-0.156, 9.651, 21.594], [6.786, 1.875, 18.753], [5.1, 3.908, 17.157], [-0.156, 3.028, 23.061], [6.843, 0.589, 23.121], [1.594, 2.991, 21.106], [8.773, 9.48, 17.23], [-0.004, 4.093, 19.52], [3.344, 5.838, 23.119], [3.325, 4.092, 19.426], [8.593, 8.24, 21.11], [5.096, 0.265, 21.302], [0.483, 2.386, 15.82], [4.382, 7.488, 14.747], [5.093, 5.515, 21.303], [1.357, 9.299, 17.433], [6.843, 9.651, 21.596], [2.025, 2.481, 14.634], [1.595, 6.985, 22.69], [5.079, 2.906, 19.057], [4.924, 6.547, 17.757], [5.258, 8.203, 18.922], [8.593, 0.264, 21.307], [5.168, 9.285, 17.157], [5.094, 1.736, 22.69], [6.744, 4.275, 19.452], [8.594, 1.736, 22.691], [5.093, 6.986, 22.692], [6.842, 5.839, 23.116], [3.355, 9.053, 19.333], [0.124, 5.457, 17.985], [10.292, 0.542, 15.46], [-0.156, 0.588, 23.117], [1.595, 1.738, 22.69], [2.004, 6.449, 18.183], [1.416, 3.909, 17.286], [1.427, 8.125, 19.029], [6.842, 4.402, 21.591], [3.574, 1.596, 18.869], [-0.155, 4.402, 21.591], [6.851, 9.461, 19.362], [10.252, 9.452, 19.459], [6.987, 9.863, 14.94], [8.489, 8.188, 18.838], [1.596, 5.516, 21.3], [8.882, 5.751, 15.449], [3.34, 8.279, 23.062], [8.593, 2.99, 21.108], [1.687, 2.737, 19.012], [3.858, 5.95, 13.398], [6.93, 4.946, 15.741], [8.732, 4.52, 17.7], [9.855, 3.85, 14.875], [3.994, 0.391, 15.504], [4.146, 1.895, 13.914], [4.748, 4.108, 14.526], [9.032, 9.264, 14.702], [1.176, 3.969, 13.256], [7.629, 6.598, 11.612], [8.178, 2.033, 13.928], [9.064, 1.853, 17.198], [7.012, 0.453, 17.07], [9.055, 0.092, 12.844], [2.387, 5.328, 14.675], [0.088, 6.241, 16.199], [8.75, 7.182, 14.216], [3.199, -0.016, 17.46], [3.194, 5.365, 16.736]]}, "notes_on_the_results": {"known_limit": "Where our DFT code holds a lanthanide's 4f shell in the core, it uses pslibrary's PAW files with an added f projector. That projector was set by agreement with VASP, so a repeat in VASP isn't wholly independent. "}, "run_times": ["melt and quench of 2 cells with the learned potential PET-MAD, 64 runs (163 atoms): 2,611 to 8,496 s each on 4 vCPUs (AMD EPYC, Intel Xeon).", "r²SCAN relaxation in our DFT code, 128 runs (163 atoms): 133 to 1,072 s each on 16 vCPUs (AMD EPYC, Intel Xeon).", "HSE06 single point in our DFT code, 4 runs (163 atoms): 507 to 1,267 s each on 16 vCPUs (AMD EPYC, Intel Xeon)."]}